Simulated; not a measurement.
{"property": "capture of carriers at a defect's level", "host": "monoclinic HfO₂", "formula": "HfO2", "space_group": "P2_1/c", "defect": "an interstitial W", "symbol": "W_i", "level": "(+2/+1)", "series": ["Capture at the levels of W_i in monoclinic HfO₂", "Capture at the (+2/+1) level of W_i in monoclinic HfO₂, alone and with a neighbouring defect", "Capture at the (+2/+1) level of interstitials in monoclinic HfO₂", "Capture at the (+2/+1) level of interstitial W, in several hosts"], "method": "Every value is calculated by DFT, and not measured, in our plane-wave PAW DFT code. Each is under its method's name: the screened hybrid HSE06; DD-r²SCAN, which is r²SCAN with a share of 1/ε∞ = 0.22 of unscreened exact exchange; the middle-range hybrid HISS; or plain r²SCAN, whose gap is too narrow. The cell has 144 sites, on r²SCAN's lattice, with one mean-value k-point and smooth cutoffs centred on 510 eV (HSE06 and HISS) and 540 eV (DD-r²SCAN and r²SCAN). Each charge's start came from a search of many sites, shapes and spins in r²SCAN and HSE06. HSE06 relaxed those starts. To find two states that a downhill path joins, one charge's structure is then given the other charge and relaxed. Each method relaxed both states at those spins, and followed each along the line through the minima, with closed shells kept unpolarised. Lower electronic states were searched for at both minima's structures, and not at the other points. The points take a looser SCF tolerance than the default, which moved a test's energy by under 0.2 meV. Where the carrier leaves its orbital on the defect, the difference of the two curves is extended as a straight line. Levels have Kumagai and Oba's correction (Phys. Rev. B 89, 195205), and count from that method's own band edges. The ions beyond the cell are added, as a second vibration that a point charge displaces, to the relaxation energies, Huang–Rhys factors, light, barriers and cross-sections. Cross-sections follow Alkauskas, Yan and Van de Walle (Phys. Rev. B 90, 075202), on each method's anharmonic curves. All take HSE06's electron–phonon coupling with the bands within 26 meV of the edge, uncorrected for the cell's charge, and a point charge's Sommerfeld factor at HSE06's harmonic mean mass. That analysis is by our own code. There is no spin–orbit coupling, dispersion term, vibrational entropy or narrowing of the gap by vibrations.", "lab_check": {"result": "This kind missed most of the marks that were set before it was compared with measurements. Only its levels passed. The figures are HSE06's, mostly for Si, Ge and GaN, and no gate oxide or silicon nitride was checked.", "levels": "Passed in HSE06 and DD-r²SCAN, and missed in the other two. 55 of 57 were found, and missed by 0.13 eV on average (10% of the gap), and by up to 0.67. DD-r²SCAN's missed by 0.13, HISS's by 0.18 and r²SCAN's by 0.28. Differences within a host missed by 0.14 eV, which is 90% of their mean size, though those over 0.2 eV had the right sign in 93% of pairs. The only three in oxides (Ga₂O₃ and ZnO) were all about 0.4 eV too shallow (34 to 71% of their depth). HSE06's gaps of GaN and AlN are 8% too narrow, and the other hybrids' 5 to 16% too wide. Oxides' gaps may be further off.", "relaxation_energies": "Missed. 20 were too large by 0.17 eV on average (53% of the measured mean), as an offset and not a factor, and the other hybrids' were larger still. In GaN about 0.07 eV of that comes from how the measured ones are defined. Changes within a host were good to 28%, and those over 0.1 eV had the right sign in 96% of pairs. Ten phonon energies were 37% too low, largely as they leave out the ions beyond the cell.", "light": "Missed. All 16 energies were too low, by 0.45 eV on average (17%; DD-r²SCAN's missed by 12% and HISS's by 11%) and by up to 1.3 in ZnO, though changes over 0.2 eV within a host all had the right sign. Ten widths in GaN were within 11% on average, but their order was unreliable.", "cross_sections": "Missed badly. 30 of 44 got a value. The 16 that release under three times their relaxation energy were off by a median factor of 10, and by up to 10⁵. The other 14 were off by a median factor of about 6,000, and by up to 10¹⁰ or more, nearly all too low, as were all 7 at attractive centres.", "barriers": "Missed. The cross-sections' own had a value for only 11, which missed by 0.02 eV on average, or as much as their size. Of the 16 classical barriers on the curves, 8 were under 0.1 eV, and the rest were 0.12 to 2.3 eV. So a high barrier or a small cross-section here doesn't show that the real capture is slow."}, "known_error": "A random sample, of 69 levels of 25 defects, was repeated in HSE06 in a cell about twice as large, at one k-point. In gaps over 2 eV the levels moved by 0.3% of the gap on average, the relaxation energies by 1.5% of their mean and the barriers by 5% of theirs. In narrower gaps those were 1.3%, 7% and 27%, the last mostly in a few cases. Cross-sections typically moved under twofold, but at worst by over 10⁵ (in Ge). By the later, fuller set of those repeats, about one in nine distances between the minima, and one in seven Huang–Rhys factors, moved by 10% or more. Searching 26 crossings in all coordinates changed their barriers by about 20% of their mean, and lowered 5 by over 0.1 eV. In a small cell, VASP's HSE06 repeated 172 sums of the two relaxation energies to 0.3% of their mean in the wider gaps, and to 0.5% in the narrower. In one more it ended in another electronic state, and was 55% higher. A barrier that rests on an extended curve is rough. Searching 47 defects again, with three times the random moves, found a state that was over 0.1 eV lower at 5 of their 154 stable charges (3%), all in oxides.", "definitions": "Q is the mass-weighted distance along the straight line from the higher charge's minimum (x = 0) to the lower's (x = 1). A charge's relaxation energy is its energy at the other's structure above its own minimum. Its phonon energy is from the cell's curvature along Q about that minimum, and its Huang–Rhys factor counts the phonons in its relaxation. A barrier on the curves is the least classical energy at which the two states meet, with the carrier at its band's edge. Tunnelling or a crossing off the line can make a real activation energy far lower, and a repulsive centre's field adds to it. Marcus's is (released − λ)²/4λ, for the mean relaxation energy λ, where the two are within twofold. A capture is inverted if it releases more than the final charge's relaxation energy. Light's energies are vertical ones, between the level and that band's edge. They're given where they lie in the gap and both charges keep the carrier on the defect, and don't show that it glows. A width is at half height, for a Gaussian. It takes one vibration along the line for all those in the cell, and so is narrower than they would give wherever soft and stiff ones both take part. A cross-section is for direct capture by many phonons alone, into one final structure, and is the coefficient over √(3kT/m), with the density-of-states mass. It leaves out capture through excited or hydrogen-like states, other vibrations, Auger capture and light, so a real one can be far larger. The carrier is taken to be in its band, though many oxides trap holes by themselves. A host's atom between the sites, with an empty site beside it, has sometimes just swung aside by about 1 Å, with its bonds whole. A small v is a vacancy.", "notes_with_values_in_HSE06_unless_they_name_another_method": ["In this host HSE06 traps a hole with no defect, about 0.11 eV from its band's edge. So a defect binds one only by as much as its level is deeper than that.", "Some of these results are doubtful; see the notes after them."], "band_gap_eV": {"HSE06": 5.72, "DD-r²SCAN": 6.58, "HISS": 6.58, "r²SCAN": 4.59}, "level_above_valence_band_eV": {"HSE06": 3.89, "DD-r²SCAN": 4.29, "HISS": 4.51, "r²SCAN": 3.09}, "distance_between_the_minima_u½Å": {"HSE06": 6.49, "DD-r²SCAN": 6.47, "HISS": 6.54, "r²SCAN": 6.29}, "longest_move_of_an_atom_Å": {"HSE06": 0.37, "DD-r²SCAN": 0.36, "HISS": 0.37, "r²SCAN": 0.35}, "part_of_each_relaxation_energy_from_ions_beyond_the_cell_eV": 0.28, "states": [{"charge": 2, "net_spin_μB": 0, "structure_in_HSE06": "One W lies between the sites, with 7 O at 2.05 to 2.30 Å and 3 Hf at 2.54 to 2.82 Å.", "relaxation_energy_eV": {"HSE06": 1.27, "DD-r²SCAN": 1.27, "HISS": 1.28, "r²SCAN": 1.23}, "phonon_energy_meV": {"HSE06": 22, "DD-r²SCAN": 22, "HISS": 22, "r²SCAN": 21}, "Huang_Rhys_factor": {"HSE06": 48.0, "DD-r²SCAN": 49.0, "HISS": 49.0, "r²SCAN": 48.0}}, {"charge": 1, "net_spin_μB": 1, "structure_in_HSE06": "One W lies between the sites, with 6 O at 2.09 to 2.22 Å and 4 Hf at 2.60 to 2.84 Å.", "relaxation_energy_eV": {"HSE06": 1.41, "DD-r²SCAN": 1.49, "HISS": 1.55, "r²SCAN": 1.28}, "phonon_energy_meV": {"HSE06": 18, "DD-r²SCAN": 18, "HISS": 19, "r²SCAN": 18}, "Huang_Rhys_factor": {"HSE06": 66.0, "DD-r²SCAN": 69.0, "HISS": 72.0, "r²SCAN": 60.0}}], "electron_capture": {"reaction": "W_i(+2) + e⁻ → W_i(+1)", "centre": "attractive", "energy_released_eV": {"HSE06": 1.83, "DD-r²SCAN": 2.29, "HISS": 2.06, "r²SCAN": 1.5}, "barrier_rests_on_an_extended_curve_in": "r²SCAN", "barrier_on_the_curves_eV": {"HSE06": 0.09, "r²SCAN": 0.01}, "Marcus's_barrier_eV": {"HSE06": 0.04, "DD-r²SCAN": 0.15, "HISS": 0.07, "r²SCAN": 0.01}, "emitted_light_eV": {"HSE06": 0.42, "DD-r²SCAN": 0.8, "HISS": 0.51, "r²SCAN": 0.22}, "its_width_at_0_K_eV": {"DD-r²SCAN": 0.42}, "absorbed_light_that_frees_the_carrier_eV": {"HSE06": 3.1, "DD-r²SCAN": 3.57, "HISS": 3.34, "r²SCAN": 2.73}, "doubts_on_the_cross_section": "With the coupling at W_i(+2) instead, HSE06 gives 1.4e-15 cm². A value over 2.7e-14 cm² passes what s-wave scattering allows at 300 K, so it only shows that the capture is very fast.", "direct_multiphonon_cross_section_at_300_K_cm²": {"HSE06": 1.7e-14, "DD-r²SCAN": 2.6e-16, "HISS": 8.7e-15, "r²SCAN": 9.4e-14}, "its_range_among_the_hybrids_in_decades": 1.8, "in_HSE06": {"coupling_eV_per_u½Å": 0.0068, "coupling_taken_at": "W_i(+1)", "Sommerfeld_factor_at_300_K": 21.0, "coefficient_at_300_K_cm³_per_s": 1.6e-07, "cross_section_cm²": {"150 K": 2.6e-14, "450 K": 1.5e-14}, "its_activation_energy_near_300_K_eV": -0.01}}, "hole_capture": {"reaction": "W_i(+1) + h⁺ → W_i(+2)", "centre": "repulsive", "energy_released_eV": {"HSE06": 3.89, "DD-r²SCAN": 4.29, "HISS": 4.51, "r²SCAN": 3.09}, "barrier_on_the_curves_eV": {"HSE06": "not found, as the level stops moving", "DD-r²SCAN": "not found, as the level stops moving", "HISS": "not found, as the level stops moving", "r²SCAN": "not found, as the level stops moving"}, "Marcus's_barrier_eV": {"HSE06": 1.21, "DD-r²SCAN": 1.52, "HISS": 1.7, "r²SCAN": 0.66}, "emitted_light_eV": {"HSE06": 2.62, "DD-r²SCAN": 3.01, "HISS": 3.24, "r²SCAN": 1.85}, "its_width_at_0_K_eV": {"HSE06": 0.39, "DD-r²SCAN": 0.39, "HISS": 0.39, "r²SCAN": 0.39}, "absorbed_light_that_frees_the_carrier_eV": {"HSE06": 5.3, "DD-r²SCAN": 5.78, "HISS": 6.07, "r²SCAN": 4.37}, "no_cross_section": "The curves give none."}, "agreement_between_methods": {"the_level_lies": {"in the gap's upper half": "HSE06, DD-r²SCAN, HISS and r²SCAN"}, "the_electron's_capture_is": {"inverted": "HSE06, DD-r²SCAN, HISS and r²SCAN"}, "the_hole's_capture_is": {"inverted": "HSE06, DD-r²SCAN, HISS and r²SCAN"}, "range_of_λ_among_the_hybrids_as_percent_of_its_mean": 5}, "atoms_in_HSE06": {"orbital_that_takes_the_carrier": "By Löwdin's projections at x = 0.5 and one k-point, which can make like atoms differ, it has 64% on W1 (mostly d) and 6% on O6 (mostly p), and 1% on the half of the atoms that is furthest from the defect.", "bonds_and_near_distances_that_change_most_Å_from_+2_to_+1": ["O6–W1 2.229 → 2.934", "Hf8–O4 2.837 → 2.420", "O6–Hf6 2.415 → 2.121", "Hf5–W1 2.932 → 2.716", "Hf3–W1 2.820 → 2.674", "O7–Hf7 2.488 → 2.381"], "columns": "atom | place at x = 0, in Å from the defect's middle | move to x = 1, in Å | moments at x = 0 and 1, in μB | Bader charges likewise", "nearest_atoms": ["W1 | 0.00 0.00 0.00 | -0.21 -0.08 -0.27 | 0.00 0.67 | 1.62 1.22", "O1 | 0.83 -1.22 -1.42 | 0.09 -0.13 -0.10 | 0.00 0.02 | -1.33 -1.35", "O2 | -1.54 1.21 0.70 | -0.02 -0.03 0.00 | 0.00 0.01 | -1.38 -1.39", "O3 | 1.29 1.62 -0.47 | -0.08 -0.12 0.06 | 0.00 0.02 | -1.34 -1.37", "O4 | -0.88 0.94 -1.71 | -0.19 0.19 -0.17 | 0.00 0.02 | -1.38 -1.40", "O5 | 0.38 -1.77 1.17 | 0.01 0.09 -0.05 | 0.00 0.01 | -1.34 -1.35", "O6 | 0.70 0.65 2.02 | 0.07 0.13 0.34 | 0.00 0.03 | -1.34 -1.36", "O7 | -1.85 -1.31 0.38 | -0.06 -0.06 -0.04 | 0.00 0.01 | -1.38 -1.38", "Hf1 | -1.08 -0.41 2.26 | 0.11 0.06 -0.07 | 0.00 0.02 | 2.54 2.56", "Hf2 | 2.54 0.00 -1.11 | -0.03 -0.03 0.00 | 0.00 0.02 | 2.62 2.67", "Hf3 | -0.48 -2.70 -0.65 | 0.01 -0.01 -0.01 | 0.00 0.03 | 2.71 2.63", "Hf4 | -0.49 2.78 -0.61 | -0.02 -0.01 0.00 | 0.00 0.01 | 2.70 2.70", "Hf5 | -2.74 0.04 -1.04 | -0.05 0.00 -0.04 | 0.00 0.03 | 2.72 2.63", "Hf6 | 1.58 -0.01 4.16 | 0.00 0.06 0.01 | 0.00 0.00 | 2.78 2.77", "Hf7 | -3.17 -3.04 1.59 | 0.04 0.04 -0.02 | 0.00 0.00 | 2.76 2.77", "Hf8 | -2.33 2.26 -3.77 | 0.06 -0.05 0.08 | 0.00 0.00 | 2.78 2.78"]}, "curves_in_HSE06": {"columns": "x | Q in u½Å | the cell's energy in eV above its own minimum, of W_i(+2) | of W_i(+1). Brackets mark a point that the curve leaves out, as one charge's electrons are changing their state there or before it, and a dash one that wasn't obtained.", "points": ["-0.74 | -4.80 | 2.674 | –", "-0.59 | -3.84 | 1.458 | (3.074)", "-0.43 | -2.77 | 0.638 | 2.200", "-0.29 | -1.87 | 0.255 | 1.734", "0.00 | 0.00 | 0.000 | 1.128", "0.25 | 1.62 | 0.118 | 0.707", "0.50 | 3.24 | 0.380 | 0.341", "0.75 | 4.87 | 0.687 | 0.092", "1.00 | 6.49 | 0.987 | 0.000", "1.31 | 8.53 | 1.412 | 0.181", "1.56 | 10.12 | 1.928 | 0.638", "1.80 | 11.66 | 2.726 | 1.435", "2.03 | 13.17 | 3.899 | 2.636"]}, "host_crystal": {"primitive_cell_Å": ["5.1136 0.0000 -0.0068", "0.0000 5.1816 0.0000", "-0.8647 0.0000 5.2237"], "supercell_matrix": [[-1, 2, -1], [1, 2, 1], [2, -1, -1]], "nearest_image_Å": 12.4, "means_over_directions_in_r²SCAN": {"optical_permittivity": 4.55, "static_permittivity": 17.6, "mean_longitudinal_optical_phonon_meV": 83}, "masses_of_one_band_and_valley_in_HSE06": {"electron": {"density_of_states": 1.6, "harmonic_mean": 1.3}, "hole": {"density_of_states": 3.1, "harmonic_mean": 2.7}}}, "notes_on_the_results": {"notes_with_values_in_HSE06_unless_they_name_another_method": ["At the other charge's structure W_i(+2) has a lower electronic state than the one whose values are given: by 0.06 eV in DD-r²SCAN (net spin 0 μB).", "In HSE06, DD-r²SCAN, HISS and r²SCAN the level stops moving along the line before it reaches the valence band. An excited state, which an extended curve may follow, or other motions could still take it there, so this doesn't show that holes are captured slowly.", "In r²SCAN the curves leave out one or more points at or between the minima, from where the energy or slope breaks from their trend, so barriers beyond that are less sure."]}, "run_times": ["HSE06 relaxation and search for lower electronic states in our DFT code, 3 runs (145 atoms): 35 to 45 s each on one H100.", "HSE06 in our DFT code: both charges' relaxations, the points of both curves, and the searches for lower electronic states (145 atoms): 338 s on one H100.", "HSE06 relaxation of the perfect supercell, and band edges in the primitive cell, in our DFT code (144 atoms): 19 s on one H200.", "HSE06 electron–phonon couplings with the band edges in our DFT code (145 atoms): 174 s on one H100.", "DD-r²SCAN in our DFT code: both charges' relaxations, the points of both curves, and the searches for lower electronic states (145 atoms): 415 s on one H100.", "DD-r²SCAN relaxation of the perfect supercell, and band edges in the primitive cell, in our DFT code (144 atoms): 17 s on one H200.", "HISS in our DFT code: both charges' relaxations, the points of both curves, and the searches for lower electronic states (145 atoms): 445 s on one H100.", "HISS relaxation of the perfect supercell, and band edges in the primitive cell, in our DFT code (144 atoms): 49 s on one H200.", "r²SCAN in our DFT code: both charges' relaxations, the points of both curves, and the searches for lower electronic states (145 atoms): 2,113 s on 32 vCPUs (Intel Xeon).", "r²SCAN relaxation of the perfect supercell, and band edges in the primitive cell, in our DFT code (144 atoms): 20 s on 32 vCPUs (AMD EPYC)."]}